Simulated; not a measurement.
{"formula": "C12H18MoN6O3", "space_group": "R-3", "property": "Bader charges", "method": {"name": "r²SCAN+rVV10, with Bader's analysis of the density", "program": "our DFT code", "known_error": "In our tests on over 100 crystals, our DFT code's and VASP's mean charges of an element differed by 0.01 e in the median, and by about 0.3 e at most, in perchlorates, where our DFT code's match a calculation with all the electrons."}, "notes": ["Sites are numbered by element in the order of the structure's list, and are given only where an element's atoms differ by 0.05 e or more.", "A Bader charge is not an oxidation state: in a salt it's usually smaller, and in an alloy it also counts how the atoms share the space.", "Our own script averages the atoms' charges, and gives any maximum of the density on a bond between two like atoms of a non-metal or metalloid to those atoms.", "The remaining notes are on the crystal's structure and ground state.", "In a crystal of molecules, the gap in r²SCAN+rVV10 was typically 35 to 45% narrower than by G₀W₀ in our tests."], "structure": {"cell": {"a": 11.027, "c": 19.98}, "sites": [["Mo", "6c", 0, 0, 0.2162], ["C", "18f", 0.0103, 0.4795, 0.7162], ["C", "18f", 0.0463, 0.7697, 0.1357], ["C", "18f", 0.0373, 0.2039, 0.0806], ["C", "18f", 0.0576, 0.8254, 0.4037], ["O", "18f", 0.0832, 0.9154, 0.7494], ["N", "18f", 0.0341, 0.4429, 0.2483], ["N", "18f", 0.0793, 0.9031, 0.1346], ["H", "18f", -0.0074, 0.525, 0.0738], ["H", "18f", 0.0226, 0.3073, 0.8286], ["H", "18f", 0.0451, 0.5768, 0.3282], ["H", "18f", 0.071, 0.8614, 0.9323], ["H", "18f", 0.0518, 0.8601, 0.3533], ["H", "18f", 0.0778, 0.9088, 0.4393]], "relaxed_in": "r²SCAN+rVV10", "starting_structure": "a measured one from the Crystallography Open Database"}, "values": {"mean_charges_e": {"Mo": 2.68, "C": 0.53, "O": -0.99, "N": -1.34, "H": 0.11}, "charges_of_unlike_sites_e": {"C1": 0.33, "C2": 1.05, "C3": 0.43, "C4": 0.31, "H1": 0.1, "H2": 0.16, "H3": 0.16, "H4": 0.11, "H5": 0.1, "H6": 0.02}, "mean_basin_volumes_Å3": {"Mo": 9.8, "C": 9.6, "O": 17.2, "N": 11.8, "H": 5.7}}, "ground_state": {"method": "r²SCAN+rVV10", "program": "our DFT code", "energy_above_hull_meV_per_atom": 179, "magnetic_order": "none"}, "notes_on_the_results": {"notes": ["The remaining notes are on the crystal's structure and ground state.", "Its volume ends 7% smaller than in the measured structure from which it began. The calculation leaves out thermal and zero-point expansion."]}, "run_times": {"this_property": ["Our DFT code, r²SCAN+rVV10 single point with Bader charges (80 atoms, 4×4×4 k-mesh): 56 s on 16 vCPUs (Intel Xeon)."]}}